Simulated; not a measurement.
{"series": "N2H4* → 2 NH2* on Rh(111)", "what_changes": "the layer that covers the face", "about": "These values are gathered from the members' own records, and the series may have further members that aren't given here. A pair of members is compared in the methods that have both. The methods disagree on it if two put it in opposite orders, each by more than any stated margin, and it's otherwise too close to tell if one is within that margin. Signs are counted likewise. A percentage is null where the mean size is within the margin. Agreement between methods doesn't show that they're right.", "quantities": [{"quantity": "the top above the free molecule, in eV", "methods_and_checks": ["Plane-wave PAW DFT. rev-vdW-DF2 made the structures and vibrations, from starts that learned potentials proposed, and r²SCAN+rVV10, optB88-vdW and RPBE are single points on those structures. optB88-vdW is close kin to rev-vdW-DF2, so their agreement shows little. RPBE has no dispersion, so it binds large fragments too weakly, to the slab and to each other. A star marks what is adsorbed. Energies are electronic, with no zero-point energy unless they say so. PET-MAD ran with D3 dispersion. A covered cell keeps its whole layer, and no barrier to getting through that is counted. Against 15 barriers of small molecules on Ru, Rh, Ir and NiAl, derived from measurements (three are those of functionals that match molecular beams, one of them RPBE), the mean absolute error was 0.41 eV (46% of the mean size) in rev-vdW-DF2, 0.50 (55%) in r²SCAN+rVV10, 0.35 (39%) in optB88-vdW and 0.16 (18%) in RPBE. On average rev-vdW-DF2 put the 7 from the gas 0.56 eV (77%) too low, the 5 splittings on the surface 0.29 eV (31%) too low and the 3 recombinations 0.28 eV (22%) too high. In rev-vdW-DF2, 29 differences between them of over 0.2 eV (0.87 on average) were 58% off, and 86% had the right sign. So rev-vdW-DF2 missed our pass mark (0.2 eV and 25%, with differences under 50% off and 85% right in sign). RPBE met it. Trends between faces are barely tested. No measured case had a halogen, a precursor or a large ligand, or was on Mo or a silicide. That check is of clean faces. Among spectators only two values were checked, water's binding among O on Ru and CO's barrier to burning among O on Rh (with 0.44 of a layer, against the measured 0.5), and the mean absolute error was 0.18 eV (20% of the mean size) in rev-vdW-DF2, 0.33 (37%) in r²SCAN+rVV10, 0.18 (21%) in optB88-vdW and 0.27 (30%) in RPBE. These are too few for a pass."], "members": [{"member": "none", "rev-vdW-DF2": -1.17, "r²SCAN+rVV10": -1.28, "optB88-vdW": -1.19, "RPBE": -0.27}, {"member": "(Cp)*, 2 in the cell, or 1.3 a nm² (Cp is cyclopentadienyl, C5H5)", "note": "Its own record lists doubts.", "rev-vdW-DF2": -0.96, "r²SCAN+rVV10": -1.06, "optB88-vdW": -0.99, "RPBE": -0.03}, {"member": "acac*, 2 in the cell, or 1.3 a nm² (acac is acetylacetonate, C5H7O2)", "note": "Its own record lists doubts.", "rev-vdW-DF2": -1.29, "r²SCAN+rVV10": -1.41, "optB88-vdW": -1.34, "RPBE": -0.3}, {"member": "hfac*, 2 in the cell, or 1.3 a nm² (hfac is hexafluoroacetylacetonate, C5HO2F6)", "note": "Its own record lists doubts.", "rev-vdW-DF2": -1.54, "r²SCAN+rVV10": -1.66, "optB88-vdW": -1.61, "RPBE": -0.5}, {"member": "(Cp)*, 3 in the cell, or 1.9 a nm² (Cp is cyclopentadienyl, C5H5)", "note": "Its own record lists doubts.", "rev-vdW-DF2": -0.8, "r²SCAN+rVV10": -0.88, "optB88-vdW": -0.83, "RPBE": 0.24}, {"member": "(EtCp)*, 3 in the cell, or 1.9 a nm² (EtCp is ethylcyclopentadienyl, C7H9)", "note": "Its own record lists doubts.", "rev-vdW-DF2": -0.69, "r²SCAN+rVV10": -0.77, "optB88-vdW": -0.73, "RPBE": 0.28}, {"member": "(MeCp)*, 3 in the cell, or 1.9 a nm² (MeCp is methylcyclopentadienyl, C6H7)", "note": "Its own record lists doubts.", "rev-vdW-DF2": -0.77, "r²SCAN+rVV10": -0.85, "optB88-vdW": -0.81, "RPBE": 0.3}, {"member": "acac*, 3 in the cell, or 1.9 a nm² (acac is acetylacetonate, C5H7O2)", "note": "Its own record lists doubts.", "rev-vdW-DF2": -1.33, "r²SCAN+rVV10": -1.47, "optB88-vdW": -1.37, "RPBE": -0.06}, {"member": "CH2CHCH2*, 2 in the cell, or 2.0 a nm²", "note": "Its own record lists doubts.", "rev-vdW-DF2": -0.87, "r²SCAN+rVV10": -0.97, "optB88-vdW": -0.91, "RPBE": 0.05}, {"member": "Me-amd*, 4 in the cell, or 2.5 a nm² (Me-amd is N,N'-dimethylacetamidinate, C4H9N2)", "note": "Its own record lists doubts.", "rev-vdW-DF2": -0.74, "r²SCAN+rVV10": -0.89, "optB88-vdW": -0.79, "RPBE": 0.66}, {"member": "CH2CHCH2*, 3 in the cell, or 3.0 a nm²", "note": "Its own record lists doubts.", "rev-vdW-DF2": -0.69, "r²SCAN+rVV10": -0.82, "optB88-vdW": -0.71, "RPBE": 0.57}, {"member": "PF3*, 3 in the cell, or 3.0 a nm²", "note": "Its own record lists doubts.", "rev-vdW-DF2": -1.28, "r²SCAN+rVV10": -1.39, "optB88-vdW": -1.35, "RPBE": -0.24}, {"member": "Cl*, 4 in the cell, or 4.0 a nm²", "note": "Its own record lists doubts.", "rev-vdW-DF2": -1.15, "r²SCAN+rVV10": -1.29, "optB88-vdW": -1.21, "RPBE": -0.11}, {"member": "NH*, 4 in the cell, or 4.0 a nm²", "note": "Its own record lists doubts.", "rev-vdW-DF2": -0.78, "r²SCAN+rVV10": -0.91, "optB88-vdW": -0.79, "RPBE": 0.24}, {"member": "Cl*, 6 in the cell, or 6.0 a nm²", "note": "Its own record lists doubts.", "rev-vdW-DF2": -0.96, "r²SCAN+rVV10": -1.07, "optB88-vdW": -1.06, "RPBE": 0.05}, {"member": "NH*, 8 in the cell, or 7.9 a nm²", "note": "Its own record lists doubts. ", "rev-vdW-DF2": 0.25, "r²SCAN+rVV10": 0.08, "optB88-vdW": 0.27, "RPBE": 1.58}, {"member": "CO*, 10 in the cell, or 9.9 a nm²", "note": "Its own record lists doubts.", "rev-vdW-DF2": -0.77, "r²SCAN+rVV10": -1.01, "optB88-vdW": -0.82, "RPBE": 0.77}, {"member": "F*, 12 in the cell, or 11.9 a nm²", "note": "Its own record lists doubts.", "rev-vdW-DF2": -1.1, "r²SCAN+rVV10": -1.26, "optB88-vdW": -1.08, "RPBE": 0.4}], "agreement": {"margin": 0.05, "all methods but RPBE": {"on_each_member's_sign": {"agree": 18, "disagree": 0}, "on_each_pair's_order": {"agree": 129, "disagree": 0, "too_close_to_tell": 24}}, "all methods": {"on_each_member's_sign": {"agree": 7, "disagree": 8, "too_close_to_tell": 3}, "on_each_pair's_order": {"agree": 112, "disagree": 19, "too_close_to_tell": 22}}, "r²SCAN+rVV10 against rev-vdW-DF2": {"on_each_member's_sign": {"agree": 18, "disagree": 0}, "on_each_pair's_order": {"agree": 130, "disagree": 0, "too_close_to_tell": 23}, "mean_difference": -0.126, "mean_absolute_difference_as_percent_of_the_mean_size": 13.2, "mean_absolute_difference_in_changes_between_members_as_percent_of_their_mean_size": 10.3}, "optB88-vdW against rev-vdW-DF2": {"on_each_member's_sign": {"agree": 18, "disagree": 0}, "on_each_pair's_order": {"agree": 133, "disagree": 0, "too_close_to_tell": 20}, "mean_difference": -0.0378, "mean_absolute_difference_as_percent_of_the_mean_size": 4.4, "mean_absolute_difference_in_changes_between_members_as_percent_of_their_mean_size": 8.2}, "RPBE against rev-vdW-DF2": {"on_each_member's_sign": {"agree": 7, "disagree": 8, "too_close_to_tell": 3}, "on_each_pair's_order": {"agree": 117, "disagree": 10, "too_close_to_tell": 26}, "mean_difference": 1.13, "mean_absolute_difference_as_percent_of_the_mean_size": 118.3, "mean_absolute_difference_in_changes_between_members_as_percent_of_their_mean_size": 54.9}}}]}